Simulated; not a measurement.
{"material": "amorphous Al₆₁Ti₃₉ oxide", "family": "optical oxide films and glasses", "design": {"base": "Al", "second": "Ti", "second_percent": 39, "third": null, "third_percent": 0, "fourth": null, "fourth_percent": 0}, "nominal_atomic_percent": {"Al": 22.63, "O": 62.89, "Ti": 14.47}, "method": "One cell of this glass, which learned potentials quenched from the melt and DFT then relaxed. One cell's values scatter about the glass's. Springs kept the hot anions from pairing. So fast a quench leaves more disorder than a real glass has, and the composition may really crystallise or unmix. VASP then calculated the cells in r²SCAN+rVV10 at one k-point, without spin. A learned potential proposes how the ions follow a strain or a field, and directions in which it slides are pinned. That can leave one cell's modulus a fifth too high. The moduli are Voigt's averages, an upper bound. Neighbours are counted within 1.32 times the cation's usual distance to its three nearest anions, and their means are over the cations. The mean bond length averages each kind of bond's median. The formation energy is from the elements' crystals and molecules, with no correction. The electrons' responses are plain r²SCAN's. The spectrum is of independent electrons on a finer mesh, with the empty bands raised by HSE06's shift. Tauc's line is fitted where α is 30,000 to 200,000 per cm, and no gap is given where it ends well below the cells' lowest transitions. The index is at 633 nm, from ε∞ in a finite field, with that spectrum's dispersion.", "check_against_measurements": {"summary": "Against measurements on dense films and bulk glasses of oxides and oxynitrides, this method's mean error, and its root-mean-square error in a change, were: density 1% low and 5% (45 cases); Young's modulus 18% low and 21% (29 cases); index 1% high and 3% (34 cases); dielectric constant κ 3% low and 37% (76 cases); Tauc gap 13% low and 23% (31 cases, and 1 with no value). Over amorphous materials of all sorts, they were 1% high and 2% for 50 bond lengths, and 1% high and 13% for 53 coordination numbers. No formation energy or thermal conductivity was compared.", "properties": {"density": {"bar": "met", "least_change_taken_as_resolved": "12%"}, "Young's modulus": {"bar": "missed, with an error in a change of 21% (23% among films), against a bar of 11% and 64% for predicting no change", "least_change_taken_as_resolved": "26%"}, "refractive index": {"bar": "missed, with an error in a change of 4.1% among films, against a bar of 3.5% and 19% for predicting no change", "least_change_taken_as_resolved": "7%"}, "dielectric constant κ": {"bar": "missed, with an error in a change of 37% (45% among films), against a bar of 15% and 90% for predicting no change", "least_change_taken_as_resolved": "57%"}, "Tauc gap": {"bar": "missed, with an error in a change of 23%, against a bar of 9% and 39% for predicting no change", "least_change_taken_as_resolved": "26%"}, "mean bond length": {"bar": "missed, with an error in a change of 2.7% among films, against a bar of 2% and 22% for predicting no change", "least_change_taken_as_resolved": "4%"}, "mean coordination number": {"bar": "missed, with an error in a change of 13% (15% among films), against a bar of 10% and 69% for predicting no change", "least_change_taken_as_resolved": "17%"}}}, "atoms_in_the_cell": {"Al": 22, "O": 61, "Ti": 14}, "density_g_per_cm3": 3.62, "youngs_modulus_gpa": 165.712, "mean_coordination": 5.194, "mean_bond_length_angstrom": 1.887, "formation_energy_ev_per_atom": -3.235, "bulk_modulus_gpa": 136.199, "shear_modulus_gpa": 63.872, "failures": [], "structure_from_the_learned_potential": {"cubic_cell_side_angstrom": 10.103, "positions_angstrom": {"Al": [[8.031, 5.646, 6.571], [9.04, 5.165, 9.268], [2.628, 0.404, 8.74], [3.702, 2.807, 7.342], [1.097, 1.619, 6.15], [8.14, 8.08, 2.674], [2.664, 5.685, 3.936], [1.407, 8.029, 2.785], [2.983, 0.235, 3.801], [10.066, 9.35, 0.382], [5.879, 2.265, 5.996], [7.547, 3.276, 3.684], [9.968, 7.364, 5.169], [2.051, 3.152, 2.504], [9.506, 5.663, 2.327], [6.928, 1.667, 1.253], [4.852, 3.062, 3.138], [4.121, 2.549, 0.317], [6.505, 5.455, 1.522], [4.72, 9.68, 0.761], [0.967, 6.817, 9.919], [9.091, 7.992, 7.77]], "O": [[5.062, 4.626, 0.495], [1.96, 4.746, 5.252], [5.126, 6.583, 1.923], [6.053, 2.394, 4.298], [4.111, 9.371, 2.424], [5.196, 5.692, 8.222], [4.952, 3.83, 6.341], [1.124, 8.128, 1.074], [5.525, 0.027, 8.234], [1.63, 7.459, 4.6], [6.452, 0.047, 0.621], [0.486, 3.383, 6.568], [6.548, 8.31, 3.397], [3.113, 9.113, 7.756], [4.405, 1.387, 6.377], [9.072, 9.434, 1.945], [4.24, 6.392, 4.617], [8.397, 3.261, 5.349], [1.398, 9.829, 3.038], [2.752, 4.185, 7.89], [1.093, 4.743, 3.006], [3.885, 9.059, 4.884], [6.424, 9.976, 5.537], [8.271, 6.479, 8.083], [7.439, 4.912, 0.027], [3.577, 4.372, 2.994], [7.218, 1.672, 7.083], [0.542, 8.169, 6.753], [7.58, 4.206, 7.617], [6.987, 2.377, 9.701], [8.882, 4.407, 3.349], [2.731, 3.516, 0.848], [5.243, 2.145, 1.644], [8.07, 9.438, 7.948], [0.617, 2.176, 1.729], [5.184, 7.752, 6.924], [8.459, 8.095, 5.876], [0.656, 2.228, 4.327], [1.153, 0.394, 9.68], [8.932, 0.813, 10.075], [6.676, 5.823, 5.533], [9.725, 7.299, 3.331], [2.732, 6.791, 2.512], [9.048, 0.107, 4.464], [9.625, 1.083, 6.819], [4.732, 2.861, 8.794], [3.232, 1.956, 3.351], [9.897, 8.103, 9.292], [7.89, 6.516, 1.935], [6.337, 4.215, 2.766], [10.019, 5.619, 0.661], [2.823, 6.704, 7.0], [2.762, 6.348, 9.87], [8.093, 1.903, 2.567], [9.619, 5.702, 5.725], [9.566, 3.329, 8.991], [4.615, 8.234, 9.849], [1.913, 0.173, 5.487], [3.686, 0.815, 10.093], [2.232, 1.715, 7.624], [0.521, 5.761, 8.446]], "Ti": [[3.572, 5.483, 1.209], [2.211, 8.525, 6.147], [4.853, 7.826, 3.323], [4.967, 9.565, 6.505], [0.178, 1.978, 10.045], [6.156, 4.159, 8.972], [1.637, 5.18, 7.105], [7.028, 0.596, 8.892], [5.066, 5.792, 6.178], [4.097, 7.249, 8.498], [8.148, 9.978, 6.077], [9.791, 0.826, 3.042], [8.844, 2.797, 7.127], [0.15, 4.031, 4.673]]}}, "structure_relaxed_by_dft": {"cubic_cell_side_angstrom": 10.091, "positions_angstrom": {"Al": [[8.0, 5.66, 6.562], [9.046, 5.176, 9.276], [2.621, 0.417, 8.741], [3.686, 2.812, 7.316], [1.092, 1.594, 6.143], [8.117, 8.068, 2.655], [2.649, 5.669, 3.94], [1.407, 8.018, 2.783], [2.976, 0.229, 3.802], [10.06, 9.351, 0.382], [5.874, 2.319, 5.997], [7.547, 3.263, 3.676], [9.954, 7.34, 5.164], [2.057, 3.142, 2.5], [9.493, 5.662, 2.332], [6.932, 1.659, 1.256], [4.855, 3.049, 3.141], [4.151, 2.597, 0.306], [6.499, 5.425, 1.505], [4.706, 9.712, 0.776], [0.985, 6.829, 9.911], [9.081, 7.98, 7.761]], "O": [[5.055, 4.551, 0.489], [1.964, 4.719, 5.269], [5.112, 6.552, 1.872], [6.057, 2.392, 4.302], [4.078, 9.362, 2.419], [5.201, 5.7, 8.217], [4.912, 3.854, 6.32], [1.143, 8.137, 1.072], [5.493, 0.049, 8.201], [1.629, 7.41, 4.589], [6.448, 0.043, 0.62], [0.483, 3.369, 6.579], [6.516, 8.292, 3.358], [3.061, 9.077, 7.791], [4.407, 1.403, 6.337], [9.056, 9.415, 1.937], [4.226, 6.402, 4.59], [8.398, 3.238, 5.329], [1.387, 9.812, 3.052], [2.744, 4.17, 7.934], [1.111, 4.739, 3.028], [3.884, 9.042, 4.865], [6.427, 9.942, 5.489], [8.268, 6.459, 8.087], [7.432, 4.906, 0.013], [3.588, 4.369, 2.992], [7.208, 1.66, 7.052], [0.554, 8.126, 6.742], [7.539, 4.19, 7.56], [6.971, 2.369, 9.693], [8.897, 4.37, 3.325], [2.725, 3.526, 0.843], [5.241, 2.125, 1.647], [8.055, 9.424, 7.944], [0.624, 2.168, 1.744], [5.156, 7.77, 6.925], [8.452, 8.066, 5.89], [0.656, 2.204, 4.341], [1.148, 0.417, 9.678], [8.926, 0.829, 10.079], [6.639, 5.842, 5.53], [9.706, 7.294, 3.326], [2.732, 6.774, 2.501], [9.047, 0.086, 4.472], [9.61, 1.078, 6.828], [4.744, 2.847, 8.745], [3.228, 1.953, 3.359], [9.897, 8.103, 9.277], [7.876, 6.494, 1.932], [6.341, 4.198, 2.757], [10.028, 5.627, 0.673], [2.858, 6.67, 6.975], [2.778, 6.358, 9.862], [8.093, 1.886, 2.572], [9.586, 5.675, 5.709], [9.537, 3.351, 8.993], [4.626, 8.262, 9.854], [1.916, 0.144, 5.5], [3.682, 0.852, 10.082], [2.238, 1.709, 7.599], [0.535, 5.769, 8.444]], "Ti": [[3.566, 5.475, 1.212], [2.229, 8.476, 6.141], [4.823, 7.803, 3.292], [4.976, 9.595, 6.459], [0.17, 2.002, 10.042], [6.142, 4.165, 8.94], [1.649, 5.165, 7.119], [6.998, 0.591, 8.883], [5.028, 5.827, 6.18], [4.104, 7.284, 8.507], [8.137, 9.967, 6.077], [9.782, 0.82, 3.048], [8.825, 2.797, 7.115], [0.154, 4.015, 4.674]]}}, "run_times": ["melt and quench on the learned potential PET-MAD-S 1.6, 3 runs (97 atoms): 4,388 to 8,118 s each on 4 vCPUs (AMD EPYC).", "r²SCAN+rVV10 relaxation in VASP, 6 runs (97 atoms): 551 to 2,260 s each on 16 vCPUs (AMD EPYC, Intel Xeon).", "r²SCAN response to a field in VASP, 4 runs (97 atoms): 695 to 1,225 s each on 16 vCPUs (AMD EPYC, Intel Xeon).", "r²SCAN+rVV10 force constants in VASP, 4 runs (97 atoms): 484 to 1,471 s each on 16 vCPUs (AMD EPYC, Intel Xeon).", "r²SCAN+rVV10 elastic constants in VASP, 6 runs (97 atoms): 573 to 1,607 s each on 16 vCPUs (AMD EPYC, Intel Xeon).", "HSE06 levels in VASP, 4 runs (97 atoms): 101 to 174 s each on 16 vCPUs (AMD EPYC, Intel Xeon).", "r²SCAN optical spectrum in VASP, 4 runs (97 atoms): 309 to 544 s each on 16 vCPUs (AMD EPYC, Intel Xeon).", "melt and quench on the learned potential PET-MAD-S 1.6 (with VASP's single points, to correct its pressure), 3 runs (97 atoms): 3,402 to 4,577 s each on 4 vCPUs (AMD EPYC, Intel Xeon)."]}